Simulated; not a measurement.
{"film": "amorphous Ga–Zn oxide (Ga:Zn = 5:1)", "defect": "an oxygen vacancy", "method": "Plane-wave PAW DFT in VASP 6.6.1, with the potentials In_d, Ga_d_GW, Zn, O and H, at 450 eV, in a periodic amorphous cell of about 72 metal atoms, made self-consistent at the one k-point (¼, ¼, ¼). Each run begins with a rough one in PBEsol, which in a charged cell gives a BRMIX warning, as it starts from neutral atoms. Every run is a single point at a structure that r²SCAN relaxed in our DFT code, in a cell that a learned potential had quenched. A defect's structure is a minimum from a search about one site. It needn't be the lowest there, nor its charge the stable one. The cell has one defect for about 100 O, and a uniform background cancels any charge. Its O are matched to the perfect film's by the least movement, which also names any vacant site, and a distance from the defect is from the nearest of that site and its H. The O K edge is the absorption of X-rays by one O's 1s electron, in the dipole approximation, as the mean of three polarisations. The cell is made self-consistent, without spin, with a whole 1s electron or half of one taken from that O and from the cell, in the meta-GGA r²SCAN or LAK. With that density held, the empty levels are found at four special k-points. A line's energy is its level, plus the cost in total energy of the whole hole in the same functional, plus one constant for each method, which puts crystalline ZnO's highest peak at 537.6 eV, the median of seven published spectra, which span 1.1 eV. Lines are Gaussians, 1 eV wide at half height, and there are no vibrations or excitations of a second electron. Everything is for 528 to 548 eV. The edge is where the cross-section first reaches 0.25 Mb, the mean energy is weighted by it, and a peak is a maximum that stands out by 3% of the highest. An initial-state shift is the depth of r²SCAN's 1s level with no hole, less the mean in the perfect cell. For that, the levels of the half of the atoms that lie furthest from the defect are aligned with the perfect cell's. The O is the hydroxyl's, or at a vacancy the one within 4 Å whose level the vacancy changes most, up or down. It's compared with the O at the same site of the perfect film. A film's spectrum would be the mean over all its O. The initial-state shifts aren't corrected for the charged defect's periodic images or background. In, Ga and Zn count as bonded to O within 2.65, 2.35 and 2.5 Å, and to H within 2.45, 2.2 and 2.25, and H to O within 1.3.", "film's_making": "The film is modelled by 8 cubic, periodic and stoichiometric cells of 174 atoms, with no surface and no hydrogen of their own. A learned potential cooled each from a melt, at 10 K/ps from 1,900 to 700 K, at no pressure. r²SCAN relaxed the cells to zero pressure, though a cube keeps a shear stress of about 1 GPa, and aged them: it put a vacancy (neutral, and +2) or a proton at each O, or a hydride beside each metal atom, relaxed, undid that and relaxed again, and kept any form that was over 0.04 eV lower with no O–O or metal–metal bond. A wider search can still find lower ones. A sputtered or ALD film isn't made so, and its structure may differ.", "known_errors": "At three sites in r²SCAN with a whole hole, a 3×3×3 mesh in place of the four k-points changed the cross-section by 1% on average, and moved the edge and peaks by at most 0.1 eV, though a faint peak can come or go. No larger cell was tried, and no second code has repeated a spectrum.", "lab_check": "Six measured peaks of crystalline β-Ga₂O₃, In₂O₃ and Mg(OH)₂ were compared with our nearest ones. On the scale that we had fixed beforehand, from the highest peaks of ZnO and MgO, r²SCAN's with a whole hole were 1.0 eV off on average, or 30% of the peaks' spacing, which misses our bar of 15%. That matched different peaks of MgO, so after seeing the spectra we set the scale here on ZnO alone. On it the miss is 0.5 eV (15%) with a whole hole in either functional, which is no fresh test. Half a hole does as well on the oxides, but gives no separate first peak in the hydroxide. The heights weren't checked, and we found no measured spectrum of a film like these or of a defect.", "series": "O K edges: oxygen vacancies in amorphous Ga–Zn oxide (Ga:Zn = 5:1)", "cell": {"name": "cell 8, site 133", "atoms_with_no_defect": "Ga60 Zn12 O102", "side_Å": 12.8, "film's_density_g/cm³": 5.2}, "charge": "+2", "metals_about_the_vacant_site_in_the_perfect_film": "Ga3", "atoms_within_4_Å_of_the_defect_or_described_below,_by_their_numbers_in_this_cell,_xyz_in_Å": "the vacant site: 0.00 0.00 0.00; O 170: -0.11 1.26 -0.71; Ga 43: -0.15 1.34 1.14; Ga 51: -0.69 -0.08 -1.87; O 90: 1.53 0.45 1.60; Ga 14: 1.98 -1.12 0.67; O 119: 0.50 -2.23 0.96; O 172: -1.29 0.04 2.14; O 78: -0.82 -1.91 -1.85; O 167: 0.78 0.37 -2.88; O 114: 2.39 -1.49 -1.09; Ga 48: 1.19 2.16 -1.96; Ga 53: -0.16 -3.16 -0.51; O 132: -2.43 0.56 -2.17; O 93: -1.74 2.41 1.47; O 152: 2.78 1.38 -1.31; O 91: 0.82 2.89 1.65; Ga 36: 2.60 -0.18 -2.41; O 171: -3.44 -1.19 0.44; Ga 2: -3.09 -0.30 1.99; Ga 28: -0.61 -0.49 3.80", "about_this_form": ["A wider search in r²SCAN has since found a lower form at this site and charge."], "O": "atom 170", "is": "the most changed O within 4 Å", "neighbours_(and_how_many_O_each_metal_has)": "Ga at 1.85 Å (5 O), Ga at 1.87 Å (4 O), Ga at 2.02 Å (5 O)", "from_the_defect_Å": 1.45, "in_the_perfect_film": "Ga at 1.83 Å (5 O), Ga at 1.84 Å (4 O), Zn at 2.01 Å (5 O)", "moved_from_there_Å": 1.26, "initial-state_shift_in_r²SCAN_eV": 0.23, "of_which_the_change_from_the_perfect_film_eV": 0.55, "absorption_in_the_perfect_film": {"cross-section_in_Mb_at_every_0.5_eV_from_528_eV": {"r²SCAN, whole hole": "0.00 0.00 0.00 0.00 0.00 0.00 0.00 0.02 0.07 0.18 0.39 0.66 0.84 0.94 0.88 0.74 0.76 0.80 0.81 0.90 1.00 1.00 0.89 0.77 0.74 0.75 0.74 0.63 0.52 0.45 0.37 0.30 0.27 0.27 0.28 0.31 0.33 0.35 0.34 0.32 0.33", "r²SCAN, half a hole": "0.00 0.00 0.00 0.00 0.00 0.00 0.01 0.04 0.08 0.18 0.34 0.52 0.75 0.89 0.81 0.72 0.68 0.72 0.84 0.98 1.12 1.17 1.10 1.01 0.99 1.01 0.96 0.86 0.76 0.64 0.49 0.39 0.36 0.35 0.37 0.38 0.41 0.41 0.37 0.37 0.41", "LAK, whole hole": "0.00 0.00 0.00 0.00 0.00 0.00 0.01 0.03 0.09 0.21 0.42 0.64 0.79 0.89 0.84 0.72 0.72 0.76 0.78 0.88 0.94 0.94 0.86 0.75 0.71 0.72 0.71 0.61 0.50 0.44 0.37 0.30 0.27 0.26 0.28 0.30 0.33 0.34 0.33 0.31 0.32"}, "peaks_in_eV_(and_Mb)": {"r²SCAN, whole hole": "534.6 (0.94), 538.2 (1.01), 546.6 (0.35)", "r²SCAN, half a hole": "534.5 (0.89), 538.4 (1.17), 546.2 (0.41)", "LAK, whole hole": "534.6 (0.90), 538.2 (0.95), 546.5 (0.34)"}, "edge_eV": {"r²SCAN, whole hole": 532.7, "r²SCAN, half a hole": 532.73, "LAK, whole hole": 532.62}, "mean_energy_eV": {"r²SCAN, whole hole": 538.94, "r²SCAN, half a hole": 539.4, "LAK, whole hole": 538.92}}, "absorption_with_the_defect": {"cross-section_in_Mb_at_every_0.5_eV_from_528_eV": {"r²SCAN, whole hole": "0.00 0.00 0.00 0.00 0.00 0.00 0.00 0.02 0.08 0.22 0.53 0.95 1.18 1.06 0.85 0.77 0.74 0.71 0.76 0.83 0.76 0.60 0.58 0.59 0.62 0.61 0.58 0.59 0.60 0.59 0.57 0.56 0.51 0.43 0.39 0.39 0.43 0.41 0.34 0.31 0.30", "r²SCAN, half a hole": "0.00 0.00 0.00 0.00 0.00 0.00 0.01 0.03 0.09 0.21 0.40 0.68 0.96 1.11 1.02 0.86 0.79 0.80 0.91 0.98 0.86 0.76 0.73 0.72 0.75 0.71 0.68 0.74 0.76 0.70 0.72 0.75 0.67 0.55 0.49 0.53 0.53 0.46 0.40 0.37 0.36", "LAK, whole hole": "0.00 0.00 0.00 0.00 0.00 0.00 0.01 0.04 0.11 0.26 0.58 0.97 1.12 0.98 0.80 0.74 0.73 0.71 0.75 0.81 0.70 0.56 0.55 0.56 0.58 0.59 0.56 0.56 0.58 0.59 0.56 0.55 0.51 0.45 0.40 0.38 0.42 0.41 0.34 0.30 0.29"}, "peaks_in_eV_(and_Mb)": {"r²SCAN, whole hole": "534.0 (1.18), 537.6 (0.83), 540.2 (0.62), 546.1 (0.43)", "r²SCAN, half a hole": "534.5 (1.12), 537.4 (0.98), 541.8 (0.77), 543.4 (0.75), 545.8 (0.55)", "LAK, whole hole": "533.9 (1.12), 537.4 (0.81), 540.3 (0.59), 542.3 (0.59), 546.2 (0.42)"}, "edge_eV": {"r²SCAN, whole hole": 532.57, "r²SCAN, half a hole": 532.64, "LAK, whole hole": 532.48}, "mean_energy_eV": {"r²SCAN, whole hole": 539.03, "r²SCAN, half a hole": 539.47, "LAK, whole hole": 539.01}}, "change_from_the_perfect_film_eV": {"edge": {"r²SCAN, whole hole": -0.13, "r²SCAN, half a hole": -0.09, "LAK, whole hole": -0.14}, "mean energy": {"r²SCAN, whole hole": 0.1, "r²SCAN, half a hole": 0.07, "LAK, whole hole": 0.09}}, "run_times": ["r²SCAN ground state, with core levels and field gradients, in VASP, 2 runs (173 to 174 atoms): 602 to 838 s each on 16 vCPUs (AMD EPYC, Intel Xeon).", "r²SCAN single point with a core hole, and its absorption at that density, in VASP, 2 runs (173 to 174 atoms): 1,704 to 1,996 s each on 16 vCPUs (AMD EPYC, Intel Xeon).", "r²SCAN single point with half a core hole, and its absorption at that density, in VASP, 2 runs (173 to 174 atoms): 1,725 to 1,968 s each on 16 vCPUs (Intel Xeon).", "LAK single point with a core hole, and its absorption at that density, in VASP, 2 runs (173 to 174 atoms): 2,124 to 2,295 s each on 16 vCPUs (AMD EPYC).", "LAK ground state, with core levels and field gradients, in VASP, 2 runs (173 to 174 atoms): 752 to 777 s each on 16 vCPUs (AMD EPYC)."]}